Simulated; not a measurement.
{"stack_from_the_bottom_up": "Rh(111) | about 12 Si atoms per nm² | Rh(111)", "subject": "The electrical resistance and the adhesion of a join that holds foreign atoms, such as an etch, a precursor or the air leaves, as at the floor of a via in a chip's wiring.", "series": ["Conductors on both sides of about 12 Si atoms per nm² (what changes is the conductor)", "Si between two crystals of Rh(111) (what changes is its amount)", "About 12 foreign atoms per nm² between two crystals of Rh(111) (what changes is their element)"], "method": {"structure": "Plane-wave PAW r²SCAN in our DFT code, at 0 K, with a smooth cutoff centred on 450 eV and no spin–orbit coupling. The slab has 101 atoms and 56 Å², with vacuum beyond it and a dipole correction. Its crystals share one plane lattice, at which each bulk was relaxed along the normal. Each lead's outer planes keep that bulk's spacing, and the upper ones move as one block. The rest was relaxed with 16 k-points in the plane and 0.2 eV of Gaussian smearing, without spin.", "search": "The learned potentials PET-MAD-XS and PET-MAD proposed forms, in 2,520 relaxations and short anneals. Those varied each crystal's translation and twin, the foreign atoms' places, and the number of each lead's atoms at its face (by whole formula units), which come from or go to its bulk. The first, independent searches ended 0.12, 0.13, 0.15 and 0.52 J/m² over PET-MAD's lowest, and others went on from their forms, so a lower one may well exist. r²SCAN relaxed 13 forms, and the lowest that kept both leads' crystals whole is given. The faces, their orientation and the repeat were chosen, and the foreign atoms were kept at the join and from forming a gas's molecules, so their loss wasn't tried.", "resistance": "Landauer transmission at zero bias between two semi-infinite perfect crystals, from plane-wave PAW DFT in our DFT code, in r²SCAN, PBEsol and LAK (the meta-GGA of Lebeda, Aschebrock and Kümmel), all on one structure. The junction's potential comes from a slab of 191 atoms, with about 15 Å or more of each crystal, k-points that span 38 Å or more, a Gaussian smearing of 0.1 eV and no search for lower electronic states. Each crystal's potential comes from a bulk run of its own. The plane waves fade out smoothly around 450 eV in r²SCAN, 360 eV in PBEsol and 570 eV in LAK. The conductance per area, G, is averaged over the electrons' energies at 300 K, with the atoms at rest, and is summed over 100 inequivalent k-points in r²SCAN, on a fixed mesh of 14×14. With G₁ and G₂ the perfect crystals' ballistic conductances, the specific resistance is 1/G − (1/G₁ + 1/G₂)/2, a formula that takes the arriving electrons' directions to be randomised. 1 fΩ m² is 10⁻¹⁵ Ω m².", "adhesion": "The work of separation is the least that was found for a cut at the join, with the foreign atoms free to take any place on either face, so a fast crack may need more. The leads' atoms only relax after each such move, though that can rebuild a face. None comes from or goes to the bulk on parting, so the faces keep any vacancies of the join. The potentials relaxed 681 partings, and r²SCAN their best 6. Those came from two independent searches, whose works agreed within 0.01 J/m². They tried other places for the foreign atoms only in cuts that ran among them or within about a plane of the nearest, though then from any depth, and only relaxed the other cuts. Each half keeps the stack's plane lattice, and was shaken and relaxed by r²SCAN, with no other search for reconstructions. The energies are single points with 28 k-points and 0.15 eV of smearing, extrapolated to none, each with a search for lower electronic states, which tries other magnetic orders in r²SCAN only. PBEsol and RPBE use r²SCAN's structures, scaled evenly to their own mean volume of the two leads."}, "checks_and_errors": {"resistance": "This method missed its lab check. On sharp joins of 27 pairs of elemental metals, the main method differed from the resistances measured in cold, mostly sputtered multilayers by a factor of 1.8 on average, with 16 too high, and several off by over threefold. A magnet counted by a quarter of the sum of its two spins' resistances. Without the 4 pairs that mix most in those samples the mean factor was 1.6. Where two pairs' measurements differ by over 75%, it ordered them rightly 83% of the time. Through a layer of h-BN it was many orders of magnitude under the one measurement, whose transferred sheet may not have been in clean contact. We found no usable measurement for a conducting liner, a residue or a compound's join. As a second code, SIESTA with TBtrans repeated 88 of our smaller junctions in PBEsol, on the same structures and by the same formula. Of those, 53 had a liner or residue, and 81 were drawn at random. It gave no result on 2 more. It hadn't finished 2 more. Our DFT code's whole resistance differed from SIESTA's by a median 1.9%, and by at most 17%.", "adhesion": "Works of adhesion missed our lab check, on 12 similar pairs, nearly all with Cu. Clean cells at 0 K differed from the measurements, most of which were made hot, by 99% of their size on average (10 too high).", "our_tests_of_these_stacks": "In 12 stacks, longer leads with refined k-points moved the resistance by under 4%, but by 9% through graphene. In eight, denser k-points moved the work by under 1%. The structure is far less sure. Nearly tied forms have differed twofold in resistance. In ten such joins a repeat of 1.6 to 2 times the area, with nearly the same amount, changed the resistance by a median 11% and by up to 33%. It changed the work by a median 11% and by up to 43%, except that the weakest join's doubled. Those changes include any misses of the searches. In 12 drawn at random, a search of twice the effort from another seed ended over 0.01 J/m² lower twice and higher twice, by up to 0.09 J/m² (about 4% of a typical work). ", "limits": "A join with foreign atoms is in the lowest form that was found with the conductors' faces free to rearrange, and not as a process would leave it. Leads of one conductor are aligned or twinned, so their clean join has no ordinary grain boundary and little or no resistance, whereas two conductors' has its own. The repeat is too small for wide islands. Semilocal functionals can make an oxide or a halide conduct too well."}, "layers_in_r²SCAN": {"lower Rh": {"crystal": "fcc", "surface_cells": 9, "principal_strains_in_the_plane_percent": [0.0, 0.0], "strain_along_the_normal_percent": 0.0}, "Si": {"atoms": {"Si": 7}, "atoms_per_nm2": 12.4, "range_of_their_heights_A": 3.19}, "upper Rh": {"crystal": "fcc", "surface_cells": 9, "principal_strains_in_the_plane_percent": [0.0, 0.0], "strain_along_the_normal_percent": 0.0, "least_angle_between_its_closest_rows_and_those_of_the_crystal_below_deg": 0, "orientation": "the lower lead's, turned by 180° about the normal"}, "the_conductor's_atoms_at_the_join_beyond_two_perfect_faces": 4}, "resistance": {"by_method": {"r²SCAN": {"specific_resistance_fOhm_m2": 0.706, "conductance_per_fOhm_m2": 0.8572, "perfect_crystal's_ballistic_conductance_per_fOhm_m2": 2.17, "percent_of_channels_reflected": 60.5, "change_in_the_resistance_on_every_other_k_point_percent": -0.3}, "PBEsol": {"specific_resistance_fOhm_m2": 0.702, "conductance_per_fOhm_m2": 0.8593, "perfect_crystal's_ballistic_conductance_per_fOhm_m2": 2.17, "percent_of_channels_reflected": 60.3, "change_in_the_resistance_on_every_other_k_point_percent": -0.3}, "LAK": {"specific_resistance_fOhm_m2": 0.708, "conductance_per_fOhm_m2": 0.8625, "perfect_crystal's_ballistic_conductance_per_fOhm_m2": 2.22, "percent_of_channels_reflected": 61.1, "change_in_the_resistance_on_every_other_k_point_percent": -0.2}}, "range_across_methods_as_percent_of_their_mean": 0.9, "what_it_adds_to_a_via_of_10_by_10_nm_in_r²SCAN_ohm": 7.06}, "adhesion": {"the weakest cut": {"work_of_separation_J_m2": {"r²SCAN": 3.6, "PBEsol": 3.92, "RPBE": 2.88}, "Si_atoms_on_each_half": {"lower": 4, "upper": 3}, "outer_layers_of_each_relaxed_half_ending_at_its_face": {"lower": "9 Rh / 5 Rh + 4 Si / 1 Rh", "upper": "9 Rh / 6 Rh + 3 Si / 1 Rh"}, "work_functions_of_the_parted_faces_in_r²SCAN_eV": {"lower half": 4.76, "upper half": 4.78}}}, "other_low_forms": [{"upper_lead's_orientation": "turned by 180° about the normal from the given form's", "r²SCAN_energy_over_the_given_form_J_m2": 0.036, "the_conductor's_atoms_at_the_join_beyond_two_perfect_faces": 3, "r²SCAN_specific_resistance_fOhm_m2": 0.552}, {"r²SCAN_energy_over_the_given_form_J_m2": 0.054, "the_conductor's_atoms_at_the_join_beyond_two_perfect_faces": 3, "r²SCAN_specific_resistance_fOhm_m2": 0.602}], "with_copper_for_comparison": {"Cu(111) | about 12 Si atoms per nm² | Cu(111)": {"specific_resistance_fOhm_m2": {"r²SCAN": 0.41, "PBEsol": 0.388, "LAK": 0.439}, "work_of_separation_J_m2": {"r²SCAN": 2.28, "PBEsol": 2.53, "RPBE": 1.69}, "notes": ["On parting, 6 Cu of the leads moved by over 1 Å (up to 2.6), and the work includes whatever that rebuilding gains."]}}, "bonds_and_charges_in_r²SCAN": {"Si": {"its_atoms": {"Si": {"atoms": 7, "mean_bader_charge_e": 1.18, "mean_hirshfeld_moment_muB": 0.0}}, "their_neighbours": {"Si-Si": {"shortest_A": 3.19}, "Si-Rh": {"shortest_A": 2.29, "within_3.04_A": {"for_each_atom": 8.6, "mean_A": 2.46}}}, "the_leads'_atoms_within_its_range_of_heights": {"Rh": {"atoms": 13, "mean_bader_charge_e": -0.41, "mean_hirshfeld_moment_muB": 0.0}}, "the_leads'_atoms_that_it_touches_beyond_that_range": {"Rh": {"atoms": 16, "mean_bader_charge_e": -0.18, "mean_hirshfeld_moment_muB": -0.02}}}, "the leads' deeper relaxed planes": {"lower Rh": {"Rh": {"atoms": 18, "mean_bader_charge_e": 0.0, "mean_hirshfeld_moment_muB": -0.06}}, "upper Rh": {"Rh": {"atoms": 11, "mean_bader_charge_e": 0.0, "mean_hirshfeld_moment_muB": -0.06}}}, "net_bader_charge_e_per_nm2": {"Si": 14.6}}, "notes": ["From the bottom up, the repeat's layers of atoms around the Si are 9 Rh / 9 Rh / 6 Rh + 4 Si (over 0.8 Å) / 1 Rh / 6 Rh + 3 Si / 9 Rh / 9 Rh, with 2.2, 2.2, 1.5, 0.9, 2.1 and 2.2 Å between their mean heights. The plane there that the fewest bonds between the leads' atoms cross has 42% as many as in the lower crystal, counting a bond as fading from 2.77 to 3.09 Å.", "r²SCAN found moments of up to 0.4 μB in the stack, 0.4 μB in the lower half and 0.4 μB in the upper half, counting the slab's far faces. The other methods' single points lost them, so those moments may be an artefact of r²SCAN."], "structure": {"about": "The relaxed slab. Its first 18 atoms and its next 18 are perfect crystal, which the lower and the upper lead continue.", "cell_A": [[8.0623, 0.0, 0.0], [-4.0312, 6.9822, 0.0], [0.0, 0.0, 36.0]], "atoms_A": [["Rh", 2.687, 3.103, 8.694], ["Rh", 1.344, 5.431, 8.694], ["Rh", 4.031, 0.776, 8.694], ["Rh", 5.375, 3.103, 8.694], ["Rh", 4.031, 5.431, 8.694], ["Rh", 6.719, 0.776, 8.694], ["Rh", 0.0, 3.103, 8.694], ["Rh", -1.344, 5.431, 8.694], ["Rh", 1.344, 0.776, 8.694], ["Rh", 1.344, 3.879, 6.5], ["Rh", 0.0, 6.206, 6.5], ["Rh", 2.687, 1.552, 6.5], ["Rh", 4.031, 3.879, 6.5], ["Rh", 2.687, 6.206, 6.5], ["Rh", 5.375, 1.552, 6.5], ["Rh", -1.344, 3.879, 6.5], ["Rh", -2.687, 6.206, 6.5], ["Rh", 0.0, 1.552, 6.5], ["Rh", 4.031, 0.777, 26.507], ["Rh", 1.344, 5.432, 26.507], ["Rh", 2.687, 3.105, 26.507], ["Rh", 1.344, 0.777, 26.507], ["Rh", -1.344, 5.432, 26.507], ["Rh", 0.0, 3.105, 26.507], ["Rh", 6.718, 0.777, 26.507], ["Rh", 4.031, 5.432, 26.507], ["Rh", 5.375, 3.105, 26.507], ["Rh", 2.687, 1.553, 28.701], ["Rh", 0.0, 6.208, 28.701], ["Rh", 1.344, 3.881, 28.701], ["Rh", 0.0, 1.553, 28.701], ["Rh", -2.688, 6.208, 28.701], ["Rh", -1.344, 3.881, 28.701], ["Rh", 5.375, 1.553, 28.701], ["Rh", 2.687, 6.208, 28.701], ["Rh", 4.031, 3.881, 28.701], ["Rh", 6.696, 0.787, 15.24], ["Rh", 5.375, 3.078, 15.239], ["Rh", 4.041, 5.436, 15.313], ["Rh", 1.344, 0.763, 15.316], ["Rh", -0.023, 3.09, 15.28], ["Rh", -1.353, 5.436, 15.313], ["Rh", 4.054, 0.787, 15.24], ["Rh", 2.71, 3.09, 15.28], ["Rh", 1.344, 5.455, 15.28], ["Rh", 5.375, 1.553, 12.988], ["Rh", 4.03, 3.878, 13.066], ["Rh", 2.685, 6.207, 13.065], ["Rh", 0.0, 1.554, 13.066], ["Rh", -1.342, 3.878, 13.066], ["Rh", -2.687, 6.207, 13.105], ["Rh", 2.688, 1.554, 13.066], ["Rh", 1.344, 3.88, 13.076], ["Rh", 0.002, 6.207, 13.065], ["Rh", 4.023, 2.331, 10.852], ["Rh", 2.686, 4.653, 10.86], ["Rh", 1.344, 6.972, 10.852], ["Rh", -1.336, 2.331, 10.852], ["Rh", -2.687, 4.655, 10.877], ["Rh", 0.002, -0.001, 10.877], ["Rh", 1.344, 2.329, 10.861], ["Rh", 0.001, 4.653, 10.86], ["Rh", 2.686, -0.001, 10.877], ["Rh", 2.704, 3.095, 19.884], ["Rh", 1.344, 5.453, 19.883], ["Rh", 3.201, 4.953, 17.891], ["Rh", -0.017, 3.095, 19.883], ["Rh", -1.33, 2.337, 17.574], ["Rh", 1.344, 6.967, 17.575], ["Rh", 5.375, 3.347, 19.756], ["Rh", 6.934, 0.654, 19.754], ["Rh", -2.688, 6.205, 19.045], ["Rh", 2.67, 6.248, 22.15], ["Rh", 4.056, 3.845, 22.152], ["Rh", 5.375, 1.552, 22.023], ["Rh", 0.017, 6.248, 22.15], ["Rh", 1.343, 3.881, 22.089], ["Rh", 2.73, 1.549, 22.15], ["Rh", -2.688, 6.206, 21.956], ["Rh", -1.369, 3.845, 22.152], ["Rh", -0.043, 1.549, 22.15], ["Rh", 5.375, 0.016, 24.366], ["Rh", 2.686, 4.655, 24.334], ["Rh", 4.043, 2.322, 24.365], ["Rh", 2.687, 0.0, 24.333], ["Rh", 0.001, 4.655, 24.334], ["Rh", 1.344, 2.33, 24.334], ["Rh", 0.0, 0.0, 24.333], ["Rh", -2.688, 4.656, 24.333], ["Rh", 6.707, 2.322, 24.365], ["Rh", -0.514, 4.953, 17.891], ["Si", 1.343, 1.157, 20.291], ["Si", 1.344, 3.877, 17.099], ["Rh", 1.344, 1.733, 17.893], ["Si", 5.375, 4.368, 17.193], ["Si", 3.701, 5.24, 20.291], ["Si", 7.812, 0.146, 17.194], ["Si", 2.937, 0.146, 17.194], ["Rh", 4.018, 2.337, 17.574], ["Si", -1.014, 5.24, 20.291], ["Rh", 3.815, 0.654, 19.754]]}, "run_times": ["r²SCAN relaxation of a bulk crystal, in our DFT code (1 atoms): 4 s on 8 vCPUs (AMD EPYC).", "r²SCAN relaxation of the bulk crystals on their common plane lattice, in our DFT code (1 atoms): 7 s on 8 vCPUs (AMD EPYC).", "search for the stack's forms with the learned potentials PET-MAD-XS and PET-MAD, 10 runs (97 to 101 atoms): 955 to 3,339 s each on 16 vCPUs (AMD EPYC, Intel Xeon).", "r²SCAN relaxation of the stack, in our DFT code, 13 runs (98 to 101 atoms): 412 to 3,983 s each on 16 vCPUs (AMD EPYC, Intel Xeon).", "r²SCAN single point of a strained bulk crystal, in our DFT code (1 atoms): 16 s on 8 vCPUs (AMD EPYC).", "r²SCAN single point, in our DFT code, 5 runs (46 to 101 atoms): 2,337 to 3,481 s each on 16 vCPUs (AMD EPYC, Intel Xeon).", "search for the weakest cut with the learned potentials PET-MAD-XS and PET-MAD, 2 runs (101 atoms): 296 to 298 s each on 16 vCPUs (AMD EPYC).", "r²SCAN relaxation of one of the parted halves, in our DFT code, 12 runs (45 to 56 atoms): 55 to 208 s each on 16 vCPUs (AMD EPYC, Intel Xeon, Intel Xeon 6975P-C).", "PBEsol relaxation of a bulk crystal, in our DFT code (1 atoms): 9 s on 8 vCPUs (AMD EPYC).", "PBEsol single point, in our DFT code, 2 runs (46 to 55 atoms): 319 to 451 s each on 16 vCPUs (AMD EPYC, Intel Xeon).", "RPBE relaxation of a bulk crystal, in our DFT code (1 atoms): 6 s on 8 vCPUs (AMD EPYC).", "RPBE single point, in our DFT code, 2 runs (46 to 55 atoms): 415 to 609 s each on 16 vCPUs (AMD EPYC, Intel Xeon).", "PBEsol single point, in our DFT code (101 atoms): 27 s on one H100.", "RPBE single point, in our DFT code (101 atoms): 41 s on one H100.", "r²SCAN transmission in our DFT code, 3 runs (190 to 191 atoms): 92 to 117 s each on one H100.", "PBEsol transmission in our DFT code (191 atoms): 83 s on one H100.", "LAK transmission in our DFT code (191 atoms): 111 s on one H100."]}